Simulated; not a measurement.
{"formula": "BaCrC", "space_group": "P4/nmm", "property": "one free layer's structure and bands, and the energy to peel it off the crystal", "method": {"name": "r²SCAN+rVV10", "program": "dft", "known_error": "Layers with moments or a Hubbard U are all but untested against measurement, and in our tests of r²SCAN+rVV10 on others its exfoliation energies lay within the wide scatter of measurements for three crystals and 35% under the one measurement for a fourth, and of gapless layers only graphene has been compared, whose work function it put 0.3 eV too low."}, "notes": ["The layer's values leave out spin–orbit coupling.", "The free layer keeps the order of spins that it has within the crystal, though the crystal as a whole is antiferromagnetic, and no other was tried.", "r²SCAN can give a metal moments that the real one lacks, so the layer's may be false, and so may the bands that it has with them.", "The layer was relaxed with about 14 Å of vacuum between its images, keeping its symmetry, and wasn't tested for distortions or unstable vibrations. Its cell is converged to about 0.3% by its stress, with any steps made between relaxations in fixed cells.", "The space group and the ground state are the bulk crystal's, as are the sizes of the errors in the later notes, though their warnings about the method hold for the layer too.", "The remaining notes are on the crystal's structure and ground state.", "r²SCAN puts the magnetic metals Cr, Fe and Co too low in energy beside many of their compounds, so one that has been made can seem unstable, most of all where that element is among its competing phases.", "r²SCAN+rVV10 can give a metal moments that are too large, or that the real one lacks, and can choose the wrong order."], "caution": "Some of these results are doubtful; see the notes after them.", "structure": {"free_layer": {"layer_group_in_its_standard_setting": "p4/nmm", "cell": {"a": 3.71, "b": 3.71, "gamma": 90.0}, "columns": ["element", "x", "y", "height_Å", "moment_within_its_sphere_μB"], "atoms": [["Ba", 0.0, 0.0, -2.762, 0.26], ["Ba", 0.5, 0.5, 2.762, 0.26], ["Cr", 0.0, 0.5, 0.0, 1.84], ["Cr", 0.5, 0.0, 0.0, 1.84], ["C", 0.5, 0.5, -0.803, -0.24], ["C", 0.0, 0.0, 0.803, -0.24]], "relaxed_in": "r²SCAN+rVV10"}, "bulk_crystal": {"origin_choice": 2, "cell": {"a": 3.739, "c": 9.508}, "sites": [["Ba", "2c", 0.25, 0.25, 0.2908], ["Cr", "2a", 0.75, 0.25, 0], ["C", "2c", 0.25, 0.25, 0.9188]], "relaxed_in": "r²SCAN+rVV10", "starting_structure": "a guess, made by putting other elements into a known structure and scaling its cell"}}, "values": {"exfoliation_energy_meV_per_Å2": 59.0, "exfoliation_energy_meV_per_atom": 138, "layer_band_gap_eV": 0.0, "layer_states_at_fermi_level_per_eV_per_atom": 0.65, "layer_work_function_eV": 2.98, "layer_magnetic_order": "ferromagnetic", "layer_net_moment_μB_per_formula_unit": 3.07, "layer_thickness_between_outermost_nuclei_Å": 5.52, "layer_strain_when_freed_percent": -0.8, "layer_spacing_in_the_crystal_Å": 9.51, "shortest_contact_between_layers_Å": 4.78}, "ground_state": {"method": "r²SCAN+rVV10", "program": "dft", "energy_above_hull_meV_per_atom": 111, "magnetic_order": "antiferromagnetic"}, "notes_on_the_results": {"notes": ["Those differ slightly, which adds to the error of any difference between the runs, and can by itself fail a check.", "The shortest contact between the crystal's layers is Ba–Ba, which may be partly a chemical bond, unlike those in the van der Waals crystals of our tests."]}, "run_times": {"this_property": ["r²SCAN+rVV10 single point, 2 runs (12 atoms, 900 k-points, spin-polarised): 22 s to 1.9 min each on 16 vCPUs (AMD EPYC).", "r²SCAN+rVV10 single point, 2 runs (6 atoms, 225 k-points, spin-polarised, cell with vacuum): 61 to 63 s each on 4 vCPUs (AMD EPYC).", "r²SCAN+rVV10 relaxation in a fixed cell, 3 runs (6 atoms, 225 k-points, spin-polarised, cell with vacuum, 5 steps): 42 to 54 s each on 16 vCPUs (AMD EPYC), summing to 2.5 min.", "r²SCAN+rVV10 single point with band energies (6 atoms, 225 k-points, bands at 100 k-points, spin-polarised, cell with vacuum): 29 s on 16 vCPUs (AMD EPYC).", "Together these used 93 vCPU-minutes."]}}